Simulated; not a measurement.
{"formula": "BiAlO3", "space_group": "R-3c", "property": "electric field gradients and quadrupole couplings", "method": {"name": "r²SCAN", "program": "dft", "known_error": "In our tests on 74 crystals, 83 quadrupole couplings of various elements lay typically 10% from the measured ones, and within 25% four times in five, though small ones can be far off."}, "notes": ["The gradients are for atoms at rest. Vzz is the tensor's principal value of largest size. A coupling is the size of eQVzz/h, for the isotope's tabulated quadrupole moment Q (Stone, IAEA, INDC(NDS)-0833, 2021, and for Bi arXiv:2503.19488). The gradients are calculated with harder PAW data than usual, which can change the gradients at elements other than Bi by about a tenth.", "Spin–orbit coupling is left out, which can move the gradients at and beside Bi. In our tests it moved some heavy elements' by next to nothing, and Bi's in Bi₂Se₃ by over half.", "The remaining notes are on the crystal's structure and ground state.", "With spin–orbit coupling a gap in r²SCAN is usually too narrow, so it needn't be nearer the real one than the gap without."], "caution": "The crystal's structure or ground state is in some doubt; see the notes after the results.", "values": {"sites": {"Bi": {"Vzz_1e21_V_per_m2": 22.9, "asymmetry": 0.0, "Vzz_axis": "along c", "isotope": "209Bi", "quadrupole_coupling_size_MHz": 233, "highest_NQR_line_MHz": 38.9}, "Al": {"Vzz_1e21_V_per_m2": 0.27, "asymmetry": 0.0, "isotope": "27Al", "quadrupole_coupling_size_MHz": 0.95, "highest_NQR_line_MHz": 0.285}, "O": {"Vzz_1e21_V_per_m2": 1.05, "asymmetry": 0.16, "isotope": "17O", "quadrupole_coupling_size_MHz": 0.651, "highest_NQR_line_MHz": 0.194}}}, "structure": {"cell": {"a": 5.361, "c": 12.957}, "sites": [["Bi", "6a", 0, 0, 0.25], ["Al", "6b", 0, 0, 0], ["O", "18e", 0.4424, 0, 0.25]], "relaxed_in": "r²SCAN", "starting_structure": "a calculated one from the Open Quantum Materials Database"}, "ground_state": {"method": "r²SCAN", "program": "dft", "energy_above_hull_meV_per_atom": 83, "magnetic_order": "none"}, "notes_on_the_results": {"notes": ["By Löwdin's projections, Bi's p orbital along the axis of Vzz holds 0.47 electrons, and the two across it 0.51 each on average. These counts move charge from anions to cations, so they compare only between sites with like neighbours, and to about 0.03 electron. In our tests an imbalance of under 0.2 electron followed the gradient poorly.", "The remaining notes are on the crystal's structure and ground state.", "Another structure of this formula, one built by analogy with a form of BiGaO₃, in space group Pcca, lies 37 meV per atom below the crystal.", "Another structure of this formula, a measured one (COD 4002369) in space group R3c, lies 30 meV per atom below the crystal.", "Without spin–orbit coupling, a wide gap in r²SCAN of an oxide of Bi is typically within about 10% of the measured edge of absorption."]}, "run_times": {"this_property": ["r²SCAN single point with electric field gradients (10 atoms, 7×7×7 k-mesh, 800 eV cutoff): 10 s on 4 vCPUs (AMD EPYC).", "r²SCAN single point (10 atoms, 7×7×7 k-mesh): 9 s on 4 vCPUs (Intel Xeon).", "Together these used 76 vCPU-seconds."]}}